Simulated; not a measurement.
{"formula": "Pb5Al3F19", "space_group": "I4cm", "property": "band gap", "method": {"name": "HSE06, without phonons or spin–orbit coupling, but for the values that name the coupling", "program": "dft", "known_error": "In our tests on ten halides of Tl or Pb, HSE06 without spin–orbit coupling missed the measured gap by 0.3 eV on average, either way."}, "notes": ["HSE06's band edges were sought on its k-mesh, at points where the ground state's bands lie at or near their edges, and where its own levels pointed to a narrower gap. So a place that symmetry doesn't fix is usually taken from those bands, and is only rough.", "The change that spin–orbit coupling makes to the gap is from HSE06 made self-consistent with it.", "HSE06's band edges weren't searched for again with the coupling, so its gap with that may really be narrower.", "In our tests on five halides of Tl or Pb, HSE06's gap with the coupling was 0.4 to 1.0 eV narrower than the measured one.", "Coordinates of k are in the reciprocal axes of the conventional cell."], "caution": "The crystal's structure or ground state is in some doubt; see the notes after the results.", "structure": {"cell": {"a": 14.113, "c": 7.445}, "sites": [["Pb", "4b", 0.5, 0, 0], ["Pb", "16d", 0.0747, 0.2234, 0.1165], ["Al", "4a", 0, 0, 0.4456], ["Al", "8c", 0.1609, 0.6609, 0.1543], ["F", "4a", 0, 0, 0.1998], ["F", "8c", 0.0782, 0.5782, 0.2498], ["F", "8c", 0.1165, 0.6165, 0.6251], ["F", "8c", 0.2443, 0.7443, 0.071], ["F", "16d", 0.0529, 0.1148, 0.4537], ["F", "16d", 0.067, 0.3069, 0.4955], ["F", "16d", 0.1132, 0.2488, 0.8052]], "relaxed_in": "r²SCAN", "starting_structure": "a measured one from the Crystallography Open Database"}, "values": {"band_gap_eV": 6.56, "gap_type": "indirect", "valence_top_at": "zone-boundary point k = (0.5, 0.5, 0)", "conduction_bottom_at": "near k = (0, 0, 0.42)", "least_direct_gap_eV": 6.68, "least_direct_gap_at": "Γ", "band_gap_with_spin_orbit_eV": 6.03, "least_direct_gap_with_spin_orbit_eV": 6.08}, "ground_state": {"method": "r²SCAN", "program": "dft", "energy_above_hull_meV_per_atom": 2, "band_gap_eV": 5.7, "band_gap_with_spin_orbit_eV": 5.15, "magnetic_order": "none"}, "notes_on_the_results": {"notes": ["The remaining notes are on the crystal's structure and ground state.", "The ground state's band edges weren't searched for again with spin–orbit coupling, so its gap with that may be too wide."]}, "run_times": {"this_property": ["HSE06 single point with band energies, 2 runs (54 atoms, 3×3×3 k-mesh): 1.7 min (bands at 2 k-points) and 1.8 min (bands at 7 k-points) on 32 vCPUs (AMD EPYC).", "HSE06+SOC single point with band energies (54 atoms, 3×3×3 k-mesh, bands at 2 k-points): 12 min on 32 vCPUs (AMD EPYC).", "Together these used 8.1 vCPU-hours."]}}